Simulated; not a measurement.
{"formula": "Ba8Rh3Se", "space_group": "R-3m", "property": "Bader charges", "method": {"name": "r²SCAN+rVV10, with Bader's analysis of the density", "program": "our DFT code", "known_error": "In our tests on over 100 crystals, our DFT code's and VASP's mean charges of an element differed by 0.01 e in the median, and by about 0.3 e at most, in perchlorates, where our DFT code's match a calculation with all the electrons."}, "notes": ["Sites are numbered by element in the order of the structure's list, and are given only where an element's atoms differ by 0.05 e or more.", "A Bader charge is not an oxidation state: in a salt it's usually smaller, and in an alloy it also counts how the atoms share the space.", "Our own script averages the atoms' charges, and gives any maximum of the density on a bond between two like atoms of a non-metal or metalloid to those atoms.", "Electrons between the atoms, as in an electride, count as an atom's unless the density has a maximum there.", "The remaining notes are on the crystal's structure and ground state.", "r²SCAN+rVV10 can give a metal moments that are too large, or that the real one lacks, and can choose the wrong order."], "caution": "The crystal's structure or ground state is in some doubt; see the notes after the results.", "values": {"mean_charges_e": {"Ba": 0.88, "Rh": -1.76, "Se": -1.45}, "charges_of_unlike_sites_e": {"Ba1": 0.82, "Ba2": 0.9}, "mean_basin_volumes_Å3": {"Ba": 43.1, "Rh": 42.1, "Se": 41.5}, "electrons_outside_the_atoms_per_formula_unit": 0.31}, "structure": {"cell": {"a": 9.137, "c": 21.667}, "sites": [["Ba", "6c", 0, 0, 0.2453], ["Ba", "18h", 0.1579, 0.8421, 0.093], ["Rh", "9d", 0.5, 0, 0.5], ["Se", "3b", 0, 0, 0.5]], "relaxed_in": "r²SCAN+rVV10", "starting_structure": "a calculated one from the Alexandria database"}, "ground_state": {"method": "r²SCAN+rVV10", "program": "our DFT code", "energy_above_hull_meV_per_atom": 50, "magnetic_order": "ferromagnetic", "kind_of_order_is_decided_in_this_method": false}, "notes_on_the_results": {"notes": ["The density has maxima away from the nuclei, whose 0.31 electrons per formula unit belong to no atom.", "The remaining notes are on the crystal's structure and ground state.", "The magnetic order is undecided, since a rougher run with opposed spins, which are slight within the atomic spheres, ended near or below parallel spins and wasn't followed up."]}, "run_times": {"this_property": ["Our DFT code, r²SCAN+rVV10 single point with Bader charges (12 atoms, 6×6×6 k-mesh, spin-polarised): 79 s on 16 vCPUs (AMD EPYC)."]}}